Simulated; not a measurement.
{"formula": "AgAlP2S6", "space_group": "Fdd2", "property": "point defect", "of": {"defect": "Se on S's site", "site": ["S", "16b", 0.0205, 0.2442, 0.5043]}, "method": {"name": "r²SCAN supercell at one k-point, searched from several starting structures in PBEsol, corrected for its size, and set against HSE06's band edges", "program": "VASP 6.6.1, with our DFT code for the band edges and the permittivity, and pydefect 0.10.1 for the correction"}, "notes": ["An electron that might trap itself beside it wasn't sought. Only the nearest neighbours are listed, so longer bonds may be left out. HSE06 often makes so wide a gap too narrow, by a few tenths of an eV or, in the widest, by over 2 eV, so levels may lie further from one edge or both than is given, and one just inside the true gap may be missed. The edges' error also passes into the formation energies of charged states, and of those with a shallow or localised carrier.", "The remaining notes are on the crystal's structure and ground state.", "r²SCAN puts Cu's and Ag's filled d levels too high, so such a compound's gap is typically 0.6 to 1.1 eV too narrow, and can close."], "caution": "Some of these results are doubtful; see the notes after them.", "values": {"host_band_gap_eV": 3.16, "stable_charges": [0], "further_charges_may_be_stable": true, "transition_levels": [], "formation_energy_with_fermi_level_at_valence_band_top_eV": {"0": 0.04}, "formation_energy_with_fermi_level_in_mid_gap_eV": 0.04, "growth_for_these_energies": {"favours_the_defect": "most", "chemical_potentials_from_elements_at_0_K_eV": {"Se": 0.0, "S": -0.24}, "in_equilibrium_with": ["solid AgAlP₂Se₆ from the Materials Project"]}}, "structure": {"cell": {"a": 7.941, "b": 10.835, "c": 20.786}, "sites": [["Ag", "8a", 0, 0, 0], ["Al", "8a", 0, 0, 0.3304], ["P", "16b", 0.1132, 0.4408, 0.671], ["S", "16b", 0.0054, 0.2762, 0.8421], ["S", "16b", 0.0205, 0.2442, 0.5043], ["S", "16b", 0.0297, 0.265, 0.6643]], "relaxed_in": "r²SCAN", "starting_structure": "a guess, made by putting other elements into another crystal's structure, and relaxing or resizing it with learned potentials"}, "ground_state": {"method": "r²SCAN", "program": "our DFT code", "energy_above_hull_meV_per_atom": 0, "magnetic_order": "none"}, "notes_on_the_results": {"notes": ["Charges from +2 to −2 were calculated, in a supercell of 60 atoms whose images lie 10.8 Å apart. There, at one mean-value k-point, away from Γ, VASP relaxed 18 defect structures with PBEsol, and then, with r²SCAN, the best at each charge that the defect held. A relaxation stops, often at its first step in the second functional, once it is predicted to gain under 4 meV more in the first or 8 meV in the second, and that gain is counted. One that runs out of steps may have up to 50 meV left. The size correction (after Kumagai and Oba) uses a static permittivity of 7.4 to 12.9 by axis. Of three sites it is on the one that is lowest at a charge of 0, by 0.02 and 0.04 eV in PBEsol. Its other charges were started only there, and on another site its levels may differ.", "Aligned by the mean electrostatic potential, HSE06's valence-band top lies 0.50 eV below r²SCAN's, and its conduction-band bottom 0.20 eV above r²SCAN's, whose gap is 2.46 eV with the supercell's settings. Unless it is said below, a deep level stays put while those edges move, so its depth changes by that edge's shift.", "At a charge of 0, it has 1 P at 2.20 Å and 1 Al at 2.53 Å, where S had 1 P at 2.05 Å and 1 Al at 2.41 Å. At a charge of −2, it has 1 P at 2.26 Å, 1 Al at 2.51 Å and 1 Ag at 2.74 Å, where S had 1 P at 2.05 Å, 1 Al at 2.41 Å and 1 Ag at 2.78 Å, and lies 0.6 Å off the site, and one S atom has moved 0.7 Å away from the defect's site. At a charge of +1 the defect has the localised hole. 40% of its orbital is on one Ag, with 18% on one Se and 25% in all on three S nearby. The Ag's 5 bonds to S, of 2.74 to 2.87 Å, change by between −0.21 and +0.11 Å, and its bond to Se, of 2.82 Å, shortens by 0.14 Å.", "The following capture's numbers are only for information, and aren't settled, since the energy of one of its two charges isn't. At a charge of +1 the defect can capture an electron from the conduction-band bottom, which frees 2.77 eV. The atoms then move, by 3.3 amu^½ Å in mass-weighted distance, and give 0.43 eV to phonons, so the emission peaks at 2.35 eV. Of that relaxation, 0.15 eV is the correction for the cell's size, mostly for the ions' polarisation beyond it. The motion and its forces are only those within the cell. By the forces that set off that motion, the phonons' mean energy is 36 meV, and so the Huang–Rhys factor is 12. That makes the band 0.29 eV wide at half its height in the cold, and 0.38 eV at 300 K. The two states' parabolas cross 3.2 eV up, which is the classical barrier to capture without light. Any error in HSE06's gap passes into these energies.", "At a charge of −2, but for the move of the conduction-band bottom to HSE06's, electrons are bound hardly more deeply than in the perfect crystal, if at all, and may lie on the host. So that charge isn't counted. A hole traps itself beside it by 0.39 eV, and in the perfect crystal by perhaps 0.26 eV, so the defect hardly binds it, and the energy and levels at a charge of +1 aren't counted. Whether a charge more negative than 0 is stable isn't known, since that turns on an energy that this method can't give.", "These numbers aren't settled, and are only for information. With the Fermi level at the valence-band top, the formation energy came out at −0.35 eV at a charge of +1, 3.25 eV at −1 and 6.16 eV at −2. A localised carrier's energy is from an orbital of the distorted cell without it, and moves with its band edge from r²SCAN to HSE06. Counted from the valence-band top, the runs put the level (+1/0) at 0.39 eV and the level (0/−2) at 3.06 eV.", "The remaining notes are on the crystal's structure and ground state.", "Only estimates put some other structures of this formula higher, so one may still be lower. They rest on stored DFT results in our DFT code's r²SCAN+rVV10, shifted by a fit to the scale of our DFT code's r²SCAN. Only the shift depends on structures that a learned potential relaxed."], "on_the_method": {"known_error": "This sort of defect wasn't checked systematically, but donors' levels deeper than 0.1 eV were 0.4 eV from measured ones on average, and anion vacancies' 0.6 eV; formation energies were 0.5 eV off for Schottky and Frenkel pairs, nearly all in halides, and a like calculation of neutral oxygen vacancies was 0.8 eV off."}}, "run_times": {"this_property": ["Our DFT code, r²SCAN single point (20 atoms, 32 k-points): 20 s on 4 vCPUs (Intel Xeon).", "Our DFT code, HSE06 single point with band energies (20 atoms, 32 k-points, bands at 1 k-point): 3.0 min on 16 vCPUs (Intel Xeon).", "Our DFT code, r²SCAN single point with band energies (20 atoms, 63 k-points, bands at 4 k-points): 21 s on 4 vCPUs (Intel Xeon).", "Our DFT code, r²SCAN DFPT Γ-point phonons, permittivity and Born charges with their ground state (20 atoms, 32 k-points, further k-points of its own for the field's response): 69 s on 16 vCPUs (Intel Xeon).", "pydefect, finite-size charge corrections, 34 runs: 2 to 8 s each on 4 vCPUs (AMD EPYC), summing to 2.2 min.", "Its runs, timed or not, include those on the perfect crystal, and any on an element, but not those behind its hull of competing phases."]}}